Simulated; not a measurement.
{"formula": "ZrRuPdIn", "space_group": "F-43m", "property": "orbital make-up of the electronic states", "method": {"name": "r²SCAN, with Löwdin's projections of the states", "program": "our DFT code", "known_error": "In our tests on 61 crystals, our DFT code and VASP agreed within 0.05 eV on a centre and 1 point on a share nine times in ten, but another choice of orbitals often changes a share by 10 to 60% of itself, and typically moves a centre by 0.1 eV, or by 0.3 for an early metal's d and 0.7 for a metal's p."}, "notes": ["Our DFT code projects the states on free atoms' orbitals, made orthogonal by Löwdin's method, and our own script averages over energy, so counts and shares are approximate.", "A shell's centre is the mean energy of the middle 80% of its filled states, over all its element's atoms, and its marks are the means around their 10% and 90% points. Its count includes its share of the bonds, so a formally empty shell has one too.", "Energies are from the Fermi level, and states are counted down to −12 eV, or −17 for Zr 4d, In 5s and In 5p. A shell may have gaps between its marks, so its centre is a mean and needn't be a level. Weight in a distant band can pull a mark far out, and the centre too.", "Densities of states are of both spins, and are converged to about 5%, except beside narrow peaks and in dips. Those at the Fermi level are averaged over about 0.1 eV, so beside a steep edge they take in its tail.", "The rest of the states lies in shells that aren't named, such as most elements' outer s, or in no orbital, as between the atoms. Most metals' empty p shells aren't projected on, so their neighbours' counts and shares take in part of that weight.", "These states are calculated without spin–orbit coupling, which would split In 5p."], "values": {"filled_shells": {"Zr 4d": {"electrons_per_atom": 2.8, "centre_eV": -2.87, "lower_mark_eV": -5.5, "upper_mark_eV": -0.7}, "Ru 4d": {"electrons_per_atom": 7.5, "centre_eV": -2.12, "lower_mark_eV": -4.2, "upper_mark_eV": -1.1}, "Pd 4d": {"electrons_per_atom": 9.2, "centre_eV": -3.94, "lower_mark_eV": -4.9, "upper_mark_eV": -2.3}, "In 5s": {"electrons_per_atom": 1.1, "centre_eV": -6.69, "lower_mark_eV": -8.0, "upper_mark_eV": -2.2}, "In 5p": {"electrons_per_atom": 2.3, "centre_eV": -3.41, "lower_mark_eV": -5.3, "upper_mark_eV": -0.9}}, "states_at_the_fermi_level_per_eV_per_atom": 0.73, "mean_states_per_eV_per_atom_in_ranges_from_the_fermi_level": {"−1.5 to 0 eV": 0.57, "−0.3 to 0 eV": 0.66, "0 to 0.3 eV": 0.62, "0 to 1.5 eV": 0.55}, "shares_at_the_fermi_level_percent": {"Ru 4d": 35, "Zr 4d": 23, "Pd 4d": 16, "In 5p": 14, "In 5s": 1, "the rest": 9}, "states_at_the_fermi_level_per_eV_per_atom_of_its_element": {"Zr 4d": 0.68, "Ru 4d": 1.03, "Pd 4d": 0.48, "In 5s": 0.028, "In 5p": 0.42}}, "structure": {"cell": {"a": 6.515}, "sites": [["Zr", "4a", 0, 0, 0], ["Ru", "4c", 0.25, 0.25, 0.25], ["Pd", "4d", 0.75, 0.75, 0.75], ["In", "4b", 0.5, 0.5, 0.5]], "relaxed_in": "r²SCAN", "starting_structure": "a calculated one from the Alexandria database"}, "ground_state": {"method": "r²SCAN", "program": "our DFT code", "energy_above_hull_meV_per_atom": 85, "magnetic_order": "none"}, "notes_on_the_results": {"notes": ["Within 1.5 eV of the Fermi level the density of states, per eV and atom and averaged over about 0.1 eV, is highest (1.33) at the lower end of that range. Within 1.5 eV of the Fermi level it is lowest (0.073) at −0.60 eV."]}, "run_times": {"this_property": ["Our DFT code, r²SCAN single point with density of states (4 atoms, 10×10×10 k-mesh, 18×18×18 k-mesh for the density of states): 33 s on 4 vCPUs (Intel Xeon)."]}}